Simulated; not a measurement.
{"formula": "FrRb2Sb", "space_group": "Fm-3m", "property": "relaxed structure and formation energy", "method": {"name": "r²SCAN+rVV10", "program": "dft", "known_error": "On compounds with a large volume per atom in our tests, it missed measured formation enthalpies by 0.06 eV per atom and volumes by 1.7% on average."}, "notes": ["A learned potential took the relaxation's first steps, and DFT finished it. No distortion of lower symmetry was looked for, except any that an order of spins or orbitals brings, so the crystal may be unstable against one.", "The values with spin–orbit coupling rest on a further run, with no atom moved. All the others leave it out.", "The hull is built from a list of measured and predicted phases of these elements, in the same method. Most of those were relaxed by a learned potential and then loosely by DFT, which in a few left the potential's cell as it was.", "Our list of phases has no other structure of this formula, so none was compared.", "Nearly all the compounds of Fr from which the hull is built are copies of like elements' compounds, so a missing competing phase is likelier than usual.", "Francium has no stable isotope, so this crystal is radioactive.", "Without spin–orbit coupling, a narrow gap in r²SCAN+rVV10 of a compound of Sb, Te, Hg or Tl can be too wide as well as too narrow.", "With spin–orbit coupling a gap in r²SCAN+rVV10 is usually too narrow, so it needn't be nearer the real one than the gap without."], "structure": {"cell": {"a": 8.884}, "sites": [["Fr", "4a", 0, 0, 0], ["Rb", "8c", 0.25, 0.25, 0.25], ["Sb", "4b", 0.5, 0.5, 0.5]], "relaxed_in": "r²SCAN+rVV10", "before_relaxation": {"source": "a guess, made by putting other elements into another crystal's structure, with its cell estimated from like compounds, by learned potentials and a fit to DFT's volumes", "space_group": "Fm-3m", "cell": {"a": 8.949}, "sites": [["Fr", "4a", 0, 0, 0], ["Rb", "8c", 0.25, 0.25, 0.25], ["Sb", "4b", 0.5, 0.5, 0.5]]}}, "values": {"formation_energy_eV_per_atom": -0.537, "energy_above_hull_meV_per_atom": 0, "band_gap_eV": 1.14, "gap_is_direct": false, "least_direct_gap_eV": 1.25, "density_g_per_cm3": 4.89, "volume_Å3_per_atom": 43.82, "magnetic_order": "none", "formation_energy_with_spin_orbit_eV_per_atom": -0.539, "band_gap_with_spin_orbit_eV": 0.99, "least_direct_gap_with_spin_orbit_eV": 1.08, "dimensions_of_bonding": 3, "is_polar": false, "nearest_neighbours_Å": {"Fr–Rb": 3.85, "Rb–Sb": 3.85}, "neighbours": {"Fr": "8 Rb at 3.85 Å and 6 Sb at 4.44 Å", "Rb": "4 Fr at 3.85 Å, 4 Sb at 3.85 Å and 6 Rb at 4.44 Å", "Sb": "8 Rb at 3.85 Å and 6 Fr at 4.44 Å"}, "lowest_mixture_of_other_formulas": [{"formula": "Fr2RbSb", "space_group": "P6_3/mmc", "share_of_atoms": 0.5, "formation_energy_eV_per_atom": -0.507, "structure_is_by_analogy": true}, {"formula": "Rb3Sb", "space_group": "Fm-3m", "share_of_atoms": 0.5, "formation_energy_eV_per_atom": -0.517, "structure_is_from": "the Materials Project"}], "energy_above_that_mixture_meV_per_atom": -25}, "notes_on_the_results": {"notes": ["The formation energy is relative to bcc Fr (a calculated form, as the solid has never been made), bcc Rb and rhombohedral Sb.", "The relaxed crystal is itself among the listed phases, one built by analogy with a form of CsRb₂Sb.", "No moments survive from a start with parallel spins.", "The band gap is indirect, from X to Γ. The least direct gap lies at Γ."]}, "run_times": {"relaxation_and_ground_state": ["The learned potential PET-MAD, first guess at the structure, which DFT may not use (4 atoms): 11 s on 4 vCPUs (AMD EPYC).", "r²SCAN+rVV10 single point, 2 runs (4 atoms, 4×4×4 k-mesh): 9 s and 22 s (spin-polarised) on 4 vCPUs (Intel Xeon).", "r²SCAN+rVV10 relaxation, 2 runs (4 atoms): 26 s (6×6×6 k-mesh, 2 steps) and 38 s (4×4×4 k-mesh, 5 steps) on 4 vCPUs (Intel Xeon).", "r²SCAN+rVV10 single point with band energies, 4 runs (4 atoms, 4×4×4 k-mesh): from 11 s (bands at 32 k-points) to 14 s (bands at 11 k-points) on 4 vCPUs (Intel Xeon), summing to 50 s.", "r²SCAN+rVV10+SOC single point with band energies (4 atoms, 4×4×4 k-mesh, bands at 6 k-points): 41 s on 4 vCPUs (Intel Xeon).", "r²SCAN+rVV10+SOC single point with band energies (4 atoms, 4×4×4 k-mesh, with a search for the band edges over many further k-points): 38 s on 16 vCPUs (Intel Xeon).", "Together these used 23 vCPU-minutes."]}}